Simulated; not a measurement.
{"step": "WOCl4* → WCl4* + O*", "covered_by": "CH3*, 6 in the cell, or 4.8 a nm²", "face": "tetragonal WSi₂(112)", "about": "Part of a network of reactions for the thermal atomic layer deposition of WSi2 on itself. The slab was cut from the crystal at rev-vdW-DF2's lattice (a = 3.226, c = 7.858 Å), and is 8.4 Å thick, with its lowest 57% of atoms held and Si outermost. In rev-vdW-DF2 it had the lowest surface energy of 19 endings of 9 low-index faces that aren't polar, each in its smallest cell, at chemical potentials midway between those of the film's equilibria with its two neighbouring solids. In rev-vdW-DF2's tests of this slab with Cl, CO and an adatom, a finer k-mesh than the energies' moved an energy of adsorption by up to 0.005 eV (0.3%), a wider cell (where the site was the same) by 0.04 eV (2.4%), and more held layers by 0.09 eV (5.5%), where the percentages are of those energies' mean size. Its outer atoms shift off their symmetric places, in patterns that lie within 0.02 eV a cell of one another. The film is taken to be this form of the crystal, though it may grow in another, or be amorphous.", "method": "Plane-wave PAW DFT in our DFT code. rev-vdW-DF2 made the structures and vibrations, from starts that learned potentials proposed, and r²SCAN+rVV10, optB88-vdW and RPBE are single points on those structures. optB88-vdW is close kin to rev-vdW-DF2, so their agreement shows little. RPBE has no dispersion, so it binds large fragments too weakly, to the slab and to each other. A star marks what is adsorbed. Energies are electronic, with no zero-point energy unless they say so. PET-MAD ran with D3 dispersion. The slab is W24Si60, with its lowest 48 atoms held, in a cell of 1.24 nm² by 27.5 Å, with a dipole correction. Its k-mesh is 2×2 shifted for structures and 3×3 for energies, which are extrapolated from a Gaussian smearing of 0.2 eV. Each energy had a search for lower electronic states. rev-vdW-DF2's also tested for a magnet, and the other methods have spin only where it found one. In a bond or a structure the slab's atoms are marked (s) and the layer's (l), and z is from the slab's highest atom under the layer alone. Atoms count as bonded within 1.22 times the sum of their covalent radii plus 0.1 Å, and hollows of different stacking aren't told apart. Wavenumbers are with the slab held still, so by the reduced mass the stretch of a bond to one of its atoms is too low, by up to about half where that atom is much the lighter. The layer is held still too, so the stretch of a heavy atom's bond to one of its light atoms can be several times too low. The layer's copies are spectators, and whatever the equation names is added to them. Every structure has that same count, which stay whole on the slab but are arranged anew, and its energy is taken against the layer alone, as its own search arranged it, which needn't be the lowest way. What is added can squeeze the spectators into the rest of a small cell, which can cost more than on a wide face at this coverage. Only a metal atom that is added, bare or in a complex, may bond to spectators, and not if one of its ligands is their like. Any other bond to one counts as another species, and so as another step. Whether such a layer would form, or last at a process's temperature, isn't tested here. Each reactant and product is at its lowest found, in a cell of its own with the whole layer. But WOCl4* was sought by landing the free molecule, so a lower form may lie behind a barrier. A path may pass through such a form, and the values still count from the given one.", "the_layer_alone_in_rev-vdW-DF2": {"copies_by_their_bonds": {"C to 1 Si": 6}}, "search": "The learned potential PET-MAD began 18 scans and 40 guesses with the bonds half made, tried tops in 48 further arrangements of the spectators, and refined the lowest. A further search put DFT's top on the clean face among the spectators. DFT tried only the lowest few paths, and a lower one may exist. Moves between sites, of the spectators too, are taken to be faster than the step.", "known_errors": ["Against 15 barriers of small molecules on Ru, Rh, Ir and NiAl, derived from measurements (three are those of functionals that match molecular beams, one of them RPBE), the mean absolute error was 0.41 eV (46% of the mean size) in rev-vdW-DF2, 0.50 (55%) in r²SCAN+rVV10, 0.35 (39%) in optB88-vdW and 0.16 (18%) in RPBE. On average rev-vdW-DF2 put the 7 from the gas 0.56 eV (77%) too low, the 5 splittings on the surface 0.29 eV (31%) too low and the 3 recombinations 0.28 eV (22%) too high. In rev-vdW-DF2, 29 differences between them of over 0.2 eV (0.87 on average) were 58% off, and 86% had the right sign. So rev-vdW-DF2 missed our pass mark (0.2 eV and 25%, with differences under 50% off and 85% right in sign). RPBE met it. Trends between faces are barely tested. No measured case had a halogen, a precursor or a large ligand, or was on Mo or a silicide.", "In all 26 whole reactions that were checked against tabulated enthalpies (of metal halides, carbonyls and RuO₄), all four methods put the way from the gaseous precursor to the film too far uphill, by a mean 1.6 to 1.9 eV a molecule (47% to 57% of the mean size). Their spread doesn't show this error, and how it's shared among the steps is unknown.", "That check is of clean faces. Among spectators only two values were checked, water's binding among O on Ru and CO's barrier to burning among O on Rh (with 0.44 of a layer, against the measured 0.5), and the mean absolute error was 0.18 eV (20% of the mean size) in rev-vdW-DF2, 0.33 (37%) in r²SCAN+rVV10, 0.18 (21%) in optB88-vdW and 0.27 (30%) in RPBE. These are too few for a pass.", "A lower arrangement may exist. A fragment that is no step's reactant has seldom had such a start.", "Of 161 random states and tops on covered faces, a search twice as long from another seed found one lower by over 0.1 eV for 29 (18%), by 1.12 eV at most, and only a higher one for 25. It found one for 1 of the 2 that had none.", "In 14 random cases with no spin in the narrower cells, VASP's r²SCAN+rVV10 gave the saddles' heights over their two ends within 0.008 eV of this program's on average (1.0% of their mean size), and 0.04 eV at worst."], "outcome": "The top is a saddle that was converged on DFT's forces, with a negative curvature along its mode. DFT relaxations from its two sides gave the structures before and after it. Those could stop at 0.05 eV/Å, so either may be a shelf and no true minimum.", "top_above_the_reactants_eV": {"covered": {"rev-vdW-DF2": 1.43, "r²SCAN+rVV10": 1.04, "optB88-vdW": 1.34, "RPBE": 2.35, "range": "1.31 eV, 85% of their mean size (0.39 eV without RPBE)"}, "clean": {"r²SCAN+rVV10": 0.97, "optB88-vdW": 1.13, "RPBE": 1.24}}, "top_above_the_free_molecule_eV": {"covered": {"rev-vdW-DF2": 0.65, "r²SCAN+rVV10": 0.18, "optB88-vdW": 0.36, "RPBE": 2.31, "range": "2.13 eV, 243% of their mean size (0.47 eV without RPBE)", "signs": "agree"}, "clean": {"r²SCAN+rVV10": -1.58, "optB88-vdW": -1.28, "RPBE": 0.41}}, "rise_of_the_top_from_the_clean_face_eV": {"r²SCAN+rVV10": 1.76, "optB88-vdW": 1.64, "RPBE": 1.9, "signs": "agree"}, "rates": {"about": "By transition-state theory, at kT/h over the highest in free energy of the top and the two sides, with no tunnelling, diffusion or count of equivalent paths. Where two fragments meet, a constant is per site, and is to be multiplied by both coverages. The adsorbate's atoms vibrate harmonically on a rigid slab, with imaginary modes and those under 50 cm⁻¹ raised to that, which understates the entropy of what is loosely bound. They leave out the layer's own vibrations and the entropy of its arrangements. The products apart have no energy here, so no rise to them is counted.", "°C": [200, 300, 400], "forward": {"rev-vdW-DF2_zero_point_change_to_the_top_eV": -0.01, "rev-vdW-DF2_prefactor_over_the_top_at_300_°C_per_s": "4.4e+11", "log10_rate_constant_per_s": {"rev-vdW-DF2": [-3.4, -0.8, 1.0], "r²SCAN+rVV10": [0.7, 2.6, 4.0], "optB88-vdW": [-2.5, -0.1, 1.7], "RPBE": [-13.3, -8.9, -5.8], "range": [14.0, 11.5, 9.8], "range_without_RPBE": [4.1, 3.4, 3.0]}}, "from_the_gas": {"about": "Of an ideal gas that is trapped at every collision, and then either leaves or takes this step, on 15 sites a nm². It assumes a free way to where the path begins, which may be a ready hole in the layer, so the real chance may be orders of magnitude lower.", "collisions_per_site_and_s_at_10_Pa": [4400.0, 4000.0, 3700.0], "log10_chance_per_collision_if_the_way_in_is_free": {"rev-vdW-DF2": [-12.3, -10.9, -9.9], "r²SCAN+rVV10": [-7.2, -6.7, -6.3], "optB88-vdW": [-9.2, -8.3, -7.7], "RPBE": [-30.0, -25.5, -22.3], "range": [22.8, 18.8, 16.0], "range_without_RPBE": [5.1, 4.2, 3.6]}}}, "in_rev-vdW-DF2": {"apart": {"WOCl4*": "it lies clear of the slab"}, "along_the_path": {"before": {"eV_against_the_top_on_the_structures_mesh": -0.29, "parting_W1–O6_Å": 2.01, "bonded": "O to 2 Si"}, "top": {"eV_against_the_top_on_the_structures_mesh": 0.0, "parting_W1–O6_Å": 2.84, "bonded": "O to 2 Si; W to a spectator's H"}, "after": {"eV_against_the_top_on_the_structures_mesh": -0.24, "parting_W1–O6_Å": 3.96, "bonded": "O to 2 Si"}}, "at_the_top": {"bonds_to_the_slab_Å": {"O6–Si(s)": [1.72, 1.77]}, "own_bonds_Å": {"W1–Cl2": 2.29, "W1–Cl3": 2.28, "W1–Cl4": 2.3, "W1–Cl5": 2.25}, "bader_charge_e": -1.67, "bader_charges_e": {"W1": 1.87, "Cl2": -0.51, "Cl3": -0.46, "Cl4": -0.51, "Cl5": -0.44, "O6": -1.62}, "work_function_eV": {"the_layer_alone": 4.12, "with_it": 4.94}, "moment_of_the_cell_μB": 1.92, "wavenumbers_cm-1": "31i 29 45 59 83 87 106 113 121 130 135 234 346 360 364 389 471 563", "to_the_nearest_spectators_Å": ["W1–H(l) 2.13", "Cl2–H(l) 2.74", "Cl2–H(l) 2.75"], "structure_Å": "W1 0.00 0.00 3.42; Cl2 -1.69 -1.44 2.86; Cl3 1.08 -1.48 4.78; Cl4 1.87 1.13 2.70; Cl5 -0.79 1.24 5.12; O6 0.41 -0.78 0.72; Si(s) -0.75 -1.35 -0.41; Si(s) 1.87 -1.63 0.20; H(l) -0.49 1.65 2.16; H(l) -4.12 -2.60 2.37; H(l) -1.59 -4.14 2.37"}}, "notes": ["WOCl4* is bound differently on the clean face (W to 1 Si and 1 W; Cl to 1 Si; O to 1 Si), so the two faces' values are of unlike states.", "The two faces' tops are bound in unlike ways, so their difference includes a change of path."], "doubts": ["Some of these results are doubtful; see the notes after them."], "notes_on_the_results": {"doubts": ["WOCl4* has no bond to the surface, but a Bader charge of -0.45 e in rev-vdW-DF2. The energy of such a transfer of charge depends on the cell's area, and these functionals tend to overstate it.", "In rev-vdW-DF2 1 of 5 starts of WOCl4* on the clean face didn't stay as they were. The lowest of those became WOCl2* + 2 Cl*, 1.57 eV below the given state, which may be short-lived.", "The clean face's top moves distant atoms of the slab by up to 0.54 Å, so its energy may include a change of the face itself."]}, "run_times": ["a search for a fragment's layers with the learned potential PET-MAD (156 atoms): 7,983 s on 16 vCPUs (AMD EPYC).", "anneals by molecular dynamics, and relaxations with a learned potential, and not DFT (108 atoms): 103 s on one shared H100.", "relaxations with a learned potential, and not DFT (108 atoms): 1 s on one shared H100.", "rev-vdW-DF2 relaxation of a slab in our DFT code, 2 runs (108 atoms): 119 to 139 s each on 16 vCPUs (AMD EPYC, Intel Xeon).", "rev-vdW-DF2 single point on a slab in our DFT code, with a search for lower electronic states, 3 runs (108 atoms): 53 to 310 s each on 16 vCPUs (AMD EPYC, Intel Xeon).", "a search for a fragment's poses with the learned potential PET-MAD (90 atoms): 871 s on 16 vCPUs (AMD EPYC).", "a search for a step's saddles with the learned potential PET-MAD, 3 runs (90 to 114 atoms): 985 to 4,461 s each on 16 vCPUs (AMD EPYC, Intel Xeon).", "a search for a fragment's poses among spectators with the learned potential PET-MAD (114 atoms): 421 s on 16 vCPUs (AMD EPYC).", "rev-vdW-DF2 search for a saddle and its ends in our DFT code, with the learned potential PET-MAD choosing the steps, 2 runs (114 atoms): 467 to 1,080 s each on 16 vCPUs (AMD EPYC, Intel Xeon).", "r²SCAN+rVV10 single point on a slab in our DFT code, with a search for lower electronic states (108 atoms): 257 s on 16 vCPUs (Intel Xeon).", "optB88-vdW single point on a slab in our DFT code, with a search for lower electronic states (108 atoms): 39 s on 16 vCPUs (AMD EPYC).", "RPBE single point on a slab in our DFT code, with a search for lower electronic states (108 atoms): 44 s on 16 vCPUs (Intel Xeon).", "rev-vdW-DF2 single point on a slab in our DFT code, with a search for lower electronic states (114 atoms): 243 s on 32 vCPUs (AMD EPYC).", "r²SCAN+rVV10 single point on a slab in our DFT code, with a search for lower electronic states (114 atoms): 286 s on 32 vCPUs (AMD EPYC).", "optB88-vdW single point on a slab in our DFT code, with a search for lower electronic states (114 atoms): 231 s on 32 vCPUs (AMD EPYC).", "RPBE single point on a slab in our DFT code, with a search for lower electronic states (114 atoms): 130 s on 32 vCPUs (AMD EPYC).", "rev-vdW-DF2 force constants of an adsorbate by finite differences in our DFT code (114 atoms): 1,584 s on 16 vCPUs (Intel Xeon)."]}